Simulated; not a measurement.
{"formula": "Cu2AsF6", "space_group": "C2/c", "property": "plasma frequency and Fermi velocity", "method": {"name": "r²SCAN+U+rVV10 (U = 3 eV on Cu)", "program": "The DFT code and BoltzTraP2 26.3.1", "known_error": "In our tests on 28 metals, its plasma frequencies missed the measured ones by 13% in the median and were mostly too high, most of all in the magnets Fe and FeSn, at 1.7 and 2.6 times the measured."}, "notes": ["BoltzTraP2 interpolated the bands from 680 irreducible k-points. The sums over the Fermi surface are at 300 K, without spin–orbit coupling. The plasma frequency is Drude's, unscreened. All electrons are taken to have one mean free path λ, which isn't calculated. Correlations that make electrons heavier are left out.", "These figures depend on the U, and this method can leave a real Mott insulator metallic.", "These are the figures of the magnetic order that is given, and can change much with that order.", "The remaining notes are on the crystal's structure and ground state.", "r²SCAN+U+rVV10 can choose the wrong magnetic order, or give one to a crystal that really has none."], "caution": "Some of these results are doubtful; see the notes after them.", "values": {"plasma_frequency_eV": 1.39, "rms_fermi_velocity_1e5_m_per_s": 2.07, "resistivity_times_mean_free_path_1e-16_ohm_m2": 53.2, "lowest_plasma_frequency_eV": 0.11, "highest_plasma_frequency_eV": 2.37, "resistivity_times_mean_free_path_along_best_axis_1e-16_ohm_m2": 18.4, "resistivity_times_mean_free_path_along_worst_axis_1e-16_ohm_m2": null, "spin_polarisation_of_current_percent": -100}, "structure": {"cell": {"a": 10.035, "b": 12.276, "c": 4.245, "beta": 114.56}, "sites": [["Cu", "8f", 0.1172, 0.1025, 0.1138], ["As", "4e", 0, 0.3885, 0.25], ["F", "8f", 0.0847, 0.2892, 0.1054], ["F", "8f", 0.0993, 0.0909, 0.5974], ["F", "8f", 0.1726, 0.385, 0.6909]], "relaxed_in": "r²SCAN+U+rVV10 (U = 3 eV on Cu)", "starting_structure": "a calculated one from the Alexandria database"}, "ground_state": {"method": "r²SCAN+U+rVV10", "program": "dft", "energy_above_hull_meV_per_atom": 144, "magnetic_order": "ferromagnetic", "kind_of_order_is_decided_in_this_method": false}, "notes_on_the_results": {"notes": ["The plasma frequency is 2.37 eV along c, 0.42 normal to the bc plane and 0.11 along b, with a root mean square of 1.39.", "The resistivity times λ is 18.4 × 10⁻¹⁶ Ω m² along c, 529 normal to the bc plane and 7100 along b, with a harmonic mean of 53.2. A product of over 999 isn't given as a value, since it is only rough, and the k-mesh's noise can make it far too low.", "The mean plasma frequency is 0.00 eV for the majority spin and 1.39 eV for the minority spin, which add in squares. In these sums the two spins have 0.00 and 0.23 states per eV and atom. With one relaxation time, the current's spin polarisation is 100%, in favour of the minority spin.", "A plasma frequency under 0.2 eV may be mostly the k-mesh's noise.", "Its free electrons move almost only along one direction. Such a metal often opens a gap by a Peierls distortion, which needs a larger cell or less symmetry than the relaxation allows.", "In this method it has few carriers, whose number rests on a slight overlap of the bands, so these figures are only rough.", "The remaining notes are on the crystal's structure and ground state.", "The lowest calculated mixture of competing phases rests on the fitted energy of Cu, with which that metal's compounds are usually off by 0.1 eV for each of its atoms, and seldom by over 0.3. Alloys and other metal-rich compounds of Cu are left out in r²SCAN+U+rVV10, and one of them might lower the mixture.", "The magnetic order is undecided, since the lowest states are too close to rank with confidence.", "The crystal comes out as a metal with its U, which suits insulators: a U favours moments, and an order of charges or orbitals that would open a gap can be missed."]}, "run_times": {"this_property": ["r²SCAN+U+rVV10 single point with band energies, 6 runs (18 atoms, 384 k-points, spin-polarised): from 39 s (bands at 98 k-points) to 77 s (bands at 320 k-points) on 16 vCPUs (AMD EPYC), summing to 5.6 min.", "BoltzTraP2, band interpolation and Boltzmann transport, 3 runs (18 atoms, 4 bands): from 3 s (98 irreducible k-points) to 4 s (680 irreducible k-points) on 4 vCPUs (AMD EPYC), summing to 10 s.", "Together these used 91 vCPU-minutes."]}}